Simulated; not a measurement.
{"formula": "La8Ge5Si", "space_group": "I-4", "property": "electric field gradients and quadrupole couplings", "method": {"name": "r²SCAN", "program": "dft", "known_error": "In our tests on 74 crystals, 83 quadrupole couplings of various elements lay typically 10% from the measured ones, and within 25% four times in five, though small ones can be far off."}, "notes": ["The gradients are for atoms at rest. Vzz is the tensor's principal value of largest size. A coupling is the size of eQVzz/h, for the isotope's tabulated quadrupole moment Q (Stone, IAEA, INDC(NDS)-0833, 2021). A site's number counts its element's sites in the structure's order."], "caution": "Some of these results are doubtful; see the notes after them.", "structure": {"cell": {"a": 9.391, "c": 9.382}, "sites": [["La", "8g", 0.0653, 0.1851, 0.309], ["La", "8g", 0.0658, 0.3159, 0.9412], ["Ge", "2a", 0, 0, 0], ["Ge", "8g", 0.1253, 0.2502, 0.625], ["Si", "2c", 0, 0.5, 0.25]], "relaxed_in": "r²SCAN", "starting_structure": "a calculated one from the Alexandria database"}, "values": {"sites": {"La1": {"Vzz_1e21_V_per_m2": -5.74, "asymmetry": 0.08, "Vzz_axis": "at 55° to its shortest bond (to Si)", "isotope": "139La", "quadrupole_coupling_size_MHz": 28.6, "highest_NQR_line_MHz": 6.12}, "La2": {"Vzz_1e21_V_per_m2": -5.97, "asymmetry": 0.1, "Vzz_axis": "at 55° to its shortest bond (to Ge)", "isotope": "139La", "quadrupole_coupling_size_MHz": 29.7, "highest_NQR_line_MHz": 6.36}, "Ge1": {"Vzz_1e21_V_per_m2": 4.31, "asymmetry": 0.0, "isotope": "73Ge", "quadrupole_coupling_size_MHz": 20.4, "highest_NQR_line_MHz": 3.41}, "Ge2": {"Vzz_1e21_V_per_m2": 4.47, "asymmetry": 0.01, "isotope": "73Ge", "quadrupole_coupling_size_MHz": 21.2, "highest_NQR_line_MHz": 3.53}, "Si": {"Vzz_1e21_V_per_m2": 1.74, "asymmetry": 0.0}}}, "ground_state": {"method": "r²SCAN", "program": "dft", "energy_above_hull_meV_per_atom": 0, "magnetic_order": "none"}, "notes_on_the_results": {"notes": ["At Ge1, Ge2 and Si, a coarser mesh of k-points may change the gradient by up to a quarter, or by 0.04 × 10²¹ V/m² where it is small.", "The remaining notes are on the crystal's structure and ground state.", "The ground state's bands, in r²SCAN, touch or overlap only slightly, and that functional can close a real gap."]}, "run_times": {"this_property": ["r²SCAN single point with electric field gradients, 2 runs (14 atoms): 14 s (6×6×6 k-mesh) and 25 s (500 k-points) on 16 vCPUs (AMD EPYC)."]}}